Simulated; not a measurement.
{"formula": "ZnSiP2", "space_group": "I-42d", "property": "relaxed structure and ground state", "method": {"name": "AM05", "program": "VASP 6.6.1", "in_general": "The crystal is relaxed with density functional theory in VASP, a plane-wave PAW code, using AM05, a GGA functional, with spin. DFT starts from a learned potential's guess (PET-MAD or PET-OMat) where that lies near the starting structure, and from the starting structure too where the guess goes far. A few collinear magnetic orders are tried wherever a moment survives, and the relaxation keeps the starting symmetry unless such an order lowers it. All this is at 0 K, for perfectly ordered crystals, without zero-point energy, spin–orbit coupling, a Hubbard U or long-range dispersion forces. VASP gives the energies, forces and stresses, and our own optimiser moves the atoms and the cell, with the stress corrected for the finite cutoff."}, "structure": {"cell": {"a": 5.359, "c": 10.453}, "sites": [["Zn", "4a", 0, 0, 0], ["Si", "4b", 0, 0, 0.5], ["P", "8d", 0.2649, 0.25, 0.125]], "relaxed_in": "AM05", "starting_structure": "a calculated one from the Open Quantum Materials Database", "before_relaxation": {"space_group": "I-42d", "cell": {"a": 5.412, "c": 10.493}, "sites": [["Zn", "4a", 0, 0, 0], ["Si", "4b", 0, 0, 0.5], ["P", "8d", 0.2675, 0.25, 0.125]]}}, "values": {"volume_Å3_per_atom": 18.76, "density_g_per_cm3": 3.44, "formation_energy_eV_per_atom": -0.319, "band_gap_eV": 1.23, "least_direct_gap_eV": 1.23, "magnetic_order": "none"}, "notes_on_the_results": {"notes": ["Relaxed ZnSiP₂: space group I-42d, 8 atoms in the primitive cell, 18.76 Å³ per atom, 3.44 g/cm³", "Neighbours: Zn has 4 P at 2.35 Å [ZnP₄ tetrahedron]. Si has 4 P at 2.26 Å [SiP₄ tetrahedron]. P has 2 Si at 2.26 Å and 2 Zn at 2.35 Å. The shortest Zn–Zn distance is 3.74 Å, Zn–Si 3.74 Å and Si–Si 3.74 Å.", "Formation energy: −0.319 eV per atom, from hcp Zn (space group P6_3/mmc), Si (space group Fd-3m) and black P (space group Cmce; measured enthalpies start from red P or else from white P, which lies higher).", "Magnetism: no moments survive from a start with parallel spins.", "Band gap (AM05): 1.23 eV, direct, at Γ."]}, "run_times": {"this_calculation": ["VASP, AM05 single point, 2 runs (8 atoms): 19 s (32 k-points, spin-polarised, light settings) and 31 s (147 k-points) on 16 vCPUs (AMD EPYC).", "The learned potential PET-OMat, finite-difference Hessian to precondition DFT's relaxation (8 atoms): 11 s on 4 vCPUs (AMD EPYC).", "VASP, AM05 relaxation (8 atoms, 32 k-points, 3 steps): 34 s on 16 vCPUs (AMD EPYC).", "VASP, AM05 single point with band energies (8 atoms, 75 k-points, bands at 72 k-points): 40 s on 16 vCPUs (AMD EPYC).", "Together these used 34 vCPU-minutes."]}}